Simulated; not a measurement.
{"formula": "Ta2NbFe3", "space_group": "P4/mmm", "property": "Bader charges", "method": {"name": "r²SCAN, with Bader's analysis of the density", "program": "our DFT code", "known_error": "In our tests on over 100 crystals, our DFT code's and VASP's mean charges of an element differed by 0.01 e in the median, and by about 0.3 e at most, in perchlorates, where our DFT code's match a calculation with all the electrons."}, "notes": ["A Bader charge is not an oxidation state: in a salt it's usually smaller, and in an alloy it also counts how the atoms share the space.", "Our own script averages the atoms' charges, and gives any maximum of the density on a bond between two like atoms of a non-metal or metalloid to those atoms.", "Electrons between the atoms, as in an electride, count as an atom's unless the density has a maximum there.", "The values leave out spin–orbit coupling.", "The remaining notes are on the crystal's structure and ground state.", "r²SCAN puts the magnetic metals Cr, Fe and Co too low in energy beside many of their compounds, so one that has been made can seem unstable, most of all where that element is among its competing phases.", "r²SCAN can give a metal moments that are too large, or that the real one lacks, and can choose the wrong order."], "values": {"mean_charges_e": {"Ta": 0.82, "Nb": 0.81, "Fe": -0.82}, "mean_basin_volumes_Å3": {"Ta": 14.7, "Nb": 14.5, "Fe": 14.2}}, "structure": {"cell": {"a": 3.066, "c": 9.208}, "sites": [["Ta", "2g", 0, 0, 0.3337], ["Nb", "1a", 0, 0, 0], ["Fe", "1d", 0.5, 0.5, 0.5], ["Fe", "2h", 0.5, 0.5, 0.1696]], "relaxed_in": "r²SCAN", "starting_structure": "a calculated one from the Alexandria database"}, "ground_state": {"method": "r²SCAN", "program": "our DFT code", "energy_above_hull_meV_per_atom": 63, "magnetic_order": "ferromagnetic"}, "run_times": {"this_property": ["Our DFT code, r²SCAN single point with Bader charges (6 atoms, 1,024 k-points, spin-polarised): 78 s on 4 vCPUs (AMD EPYC)."]}}